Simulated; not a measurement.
{"formula": "Pd2AgAu", "space_group": "P4/mmm", "property": "optical response and colour of a metal", "method": {"name": "r²SCAN", "program": "dft", "known_error": "In our tests on 21 metals, its reflectance near 633 nm missed the measured one by 4 percentage points in the median, but by 19 to 28 in copper, TiN and AuAl₂, and in an earlier test by 38 in VN."}, "notes": ["The spectrum is that of independent particles, without local fields or spin–orbit coupling. The free electrons' damping isn't calculated, but taken as 0.1 eV. The transitions between bands are smeared by 0.1 eV, and their lifetimes, which would smooth peaks and dips, are left out.", "A reflectance is a flat surface's at normal incidence, and the colour is that of its mirror reflection in daylight. They and ε are means over polarisations. The film is free-standing and has that mean ε, and the sunlight is AM1.5G. The sphere is far smaller than the wavelength, and a value for a range is a mean over photon energy.", "r²SCAN puts the filled d bands of Ag and Au too high, so any transitions from them begin too low, in a true metal by some tenths of an eV.", "The lowest plasmon is taken as the first energy at which ε₁ rises through zero with an ε₂ under 2, or under 5 if that zero is sharp."], "values": {"unscreened_plasma_energy_of_free_electrons_eV": 6.16, "least_unscreened_plasma_energy_over_polarisations_eV": 6.01, "polarisation_of_plasmon_and_onset": "none, as they are those of the mean ε", "lowest_plasmon_eV": null, "interband_onset_eV": null, "reflectance_percent": {"450 nm": 53, "550 nm": 56, "633 nm": 57, "650 nm": 58}, "permittivity_at_633_nm": {"ε1": -5.3, "ε2": 15}, "interband_ε2": {"0.5 eV": 32, "0.75 eV": 29, "1 eV": 28, "1.25 eV": 23, "1.5 eV": 18, "2 eV": 14, "3 eV": 11, "5 eV": 4.9}, "plasmonic_quality_−ε1/ε2_at_633_nm": 0.36, "colour_CIELAB": {"L*": 79, "a*": 0, "b*": 3, "C*": 3}, "sunlight_absorbed_by_an_opaque_piece_percent": 35, "daylight_through_a_10_nm_film_percent": 29, "width_of_hyperbolic_range_eV": 0.0, "absorption_of_a_small_sphere_in_water_um2_per_um3": {"400 to 700 nm": 20, "700 to 1350 nm": 5.4}, "mean_interband_ε2_from_800_to_2500_nm": 26}, "structure": {"cell": {"a": 4.023, "c": 3.975}, "sites": [["Pd", "2e", 0, 0.5, 0.5], ["Ag", "1a", 0, 0, 0], ["Au", "1c", 0.5, 0.5, 0]], "relaxed_in": "r²SCAN", "starting_structure": "a calculated one from the Alexandria database"}, "ground_state": {"method": "r²SCAN", "program": "dft", "energy_above_hull_meV_per_atom": 8, "magnetic_order": "none"}, "notes_on_the_results": {"notes": ["The free electrons' plasma energy is 6.16 eV (6.0 across c and 6.4 along c). The mean ε₁ first rises through zero at 6.95 eV, but with an ε₂ of 2.8 that is too damped to count as a plasmon. With such a loss a zero counts only if its width is under a fifth of its energy, and this one's width is 6.07 eV. The mean ε has no plasmon up to 24 eV.", "The mean ε₂ of the transitions between bands is already over 1 at 0.3 eV, the lowest energy that is looked at, so no onset is given.", "At 633 nm, depending on the polarisation, it reflects 56% across c and 59% along c, a contrast of 3 points.", "The absorption of a small sphere of it in water has no strong, clear peak between 0.5 and 5 eV, but rises to 92 μm² per μm³ by 5 eV. The sphere's plasmon needs ε₁ near −3.5 and a small ε₂.", "The remaining notes are on the crystal's structure and ground state.", "The crystal lies 8 meV per atom above another structure of this formula, one built by analogy with a form of LiPd₂Au, in space group Imma."]}, "run_times": {"this_property": ["r²SCAN single point with independent-particle optics (4 atoms, 896 k-points, 448-point k-mesh for the optics, 69 bands, k·p interpolation between the k-points): 58 s on 4 vCPUs (Intel Xeon)."]}}